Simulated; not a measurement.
{"material": "amorphous SiO₂/largely crystalline HfO₂ with an oxide layer of 75% Li and 25% Ta", "family": "dipole layers between amorphous silica and largely crystalline hafnia", "design": {"dopant": "Ta", "codopant": "Li", "share": 75}, "added_cations_1e14_per_cm2": {"Li": 5.44, "Ta": 1.81}, "method": "Learned potentials made this structure. NEP89 quenched the two films, and PET-MAD relaxed them, and then, with every mass set to 25 u, melted the middle of the stack at 5000 K, held it at 3200 K for 4.5 ps, cooled it to 1400 K in 9 ps and then to 100 K, and relaxed it. r²SCAN at 500 eV (PAW, Γ point, dipole correction) then relaxed it for up to 12 steps, towards 0.12 eV/Å. Atoms tagged 0 stayed where the potentials put them, and those tagged 2 moved as one body. The undoped stacks' and crystalline oxides' values were calculated beforehand in the DFT code, with the same PAW files. A threshold shift is the vacuum step of a blank, which is the same stack with a layer of HfO₂, less this stack's.", "check_against_measurements": "This method missed its check: for six elements, differences between mean shifts were 0.32 V off, where 0.25 was allowed and predicting no change gives 0.44. That supports a large change's direction, and not its size. The other quantities are unchecked. No measured shift was compared for Li.", "limits": "There is no silicon channel, gate metal or fixed charge, and the layer was put at the interface by hand. The potentials have no explicit long-range electrostatics. PET-MAD's energies favour large dipoles more than r²SCAN's do, so it probably exaggerates differences between layers. The slab's free faces can set its gap. The melt's height is fixed by an assumed volume for each oxide, which the added thickness mostly repeats.", "note": "This is one small glass. Its step scatters from glass to glass by 0.6 to 1.2 V, depending on the layer, so only the mean of many is a prediction. A state's shares are as the DFT code divides it among the atoms, and another division would give other shares.", "zero_of_the_shifts": "The blank only adds HfO₂ to HfO₂, which should shift nothing, yet its vacuum step lies 0.26 ± 0.05 V from that of the stack with no layer, for an unknown cause. So the zero of these shifts is unsure by about that much, and those from the blank were mostly more negative than the measured ones.", "threshold_shift_of_all_cells_V": {"mean": -0.899, "standard_error": 0.077, "cells": 127, "mean_from_the_stack_with_no_layer": -0.644}, "r2SCAN": {"vacuum_step_hafnia_less_silica_eV": -0.591, "slab_gap_eV": 4.129, "highest_filled_state_shares": {"O": 0.95, "Si": 0.0, "Hf": 0.04, "Li": 0.0, "Ta": 0.0}, "lowest_empty_state_shares": {"O": 0.36, "Si": 0.0, "Hf": 0.13, "Li": 0.01, "Ta": 0.49}, "threshold_shift_V": -1.054, "largest_force_left_eV_per_angstrom": 0.353, "dopants": {"Li": {"effective_coordination_number": 3.37, "oxygen_bond_angstrom": 1.998, "share_of_its_oxygens_on_Si": 0.4, "share_of_its_oxygens_on_Hf": 0.6}, "Ta": {"effective_coordination_number": 5.16, "oxygen_bond_angstrom": 1.963, "share_of_its_oxygens_on_Si": 0.08, "share_of_its_oxygens_on_Hf": 0.83}}, "Si_O_Si_bridges": 46, "oxygens_on_one_Si": 5, "O_O_bonds": 0}, "structure_from_the_learned_potentials": {"cell_angstrom": [10.5, 10.5, 28.0], "elements": "O Si Si O O Si Si O O Si O O Si O O O O O Si O O O O O O O O O Si O O Si O O O Si Si O O O Si O O O Si O O Si O O Si Si Si O Si O O O O Si O O Si Si Si O Si Si O O O O O O Hf O Hf Hf O O O O Hf Hf O Hf O O O O O O Hf Hf O O Hf Hf O O Hf O O Hf Hf O O O O Hf Hf O O Hf O O Hf O O O O O Hf O O Hf O Hf O Hf O O O O Hf O O O Hf O O O O Hf O Li O Li O Li O O Li O O Ta Li Ta Li O", "tags": "0111010000010110100011110101010100000000111101111010001110010101110110011122112221212211122212112211221222211112112111221212121112222212112211211111111111111111", "positions_angstrom": [[0.079, 10.281, 7.754], [8.065, 3.394, 13.537], [7.146, 5.273, 11.122], [0.964, 3.724, 9.914], [1.404, 2.57, 7.551], [6.458, 2.831, 9.173], [5.028, 10.358, 7.119], [2.867, 2.865, 5.44], [10.083, 4.404, 7.774], [9.795, 4.608, 6.163], [2.537, 8.238, 8.523], [6.983, 1.417, 9.886], [1.362, 2.436, 5.929], [9.233, 8.156, 11.661], [4.893, 0.133, 11.227], [9.0, 10.304, 5.595], [7.931, 6.514, 10.324], [5.268, 10.115, 8.698], [1.043, 3.939, 8.35], [8.203, 4.44, 5.812], [8.643, 9.089, 9.246], [5.723, 5.828, 11.617], [0.357, 2.419, 12.006], [0.662, 9.192, 10.147], [4.459, 1.349, 6.815], [10.242, 10.44, 12.364], [0.972, 0.906, 5.539], [4.421, 7.993, 10.865], [0.024, 10.211, 6.117], [0.59, 5.08, 11.991], [4.045, 9.175, 6.586], [5.488, 0.749, 9.845], [6.815, 3.069, 7.595], [0.403, 8.743, 5.596], [2.076, 5.134, 7.956], [9.358, 0.05, 8.807], [3.682, 5.298, 8.178], [0.218, 3.483, 5.402], [10.279, 6.094, 5.713], [7.656, 1.917, 5.476], [4.308, 6.382, 11.041], [1.935, 5.405, 16.848], [7.985, 4.725, 12.42], [2.742, 3.424, 12.045], [0.621, 7.326, 6.336], [4.059, 5.488, 9.72], [8.956, 3.71, 14.826], [5.326, 9.069, 11.682], [6.804, 8.895, 11.036], [2.228, 7.192, 6.125], [0.12, 9.011, 11.701], [4.264, 2.882, 6.286], [7.805, 0.562, 6.34], [8.265, 0.832, 7.886], [9.694, 1.359, 11.745], [4.881, 2.27, 9.521], [6.955, 4.102, 10.017], [6.435, 10.212, 6.336], [4.238, 3.925, 7.544], [1.521, 6.469, 12.301], [4.31, 6.599, 7.424], [1.167, 6.726, 10.348], [3.308, 7.849, 7.134], [1.273, 3.647, 11.534], [1.132, 7.886, 9.231], [9.579, 1.004, 10.13], [7.058, 3.302, 6.024], [8.122, 8.174, 10.491], [3.122, 6.151, 12.079], [5.545, 3.432, 5.407], [0.199, 7.421, 7.92], [8.436, 2.065, 12.57], [1.237, 8.111, 16.562], [4.772, 5.376, 16.974], [4.245, 3.69, 21.072], [0.363, 3.693, 22.546], [5.746, 8.749, 18.435], [3.497, 0.473, 17.092], [5.66, 5.445, 20.589], [3.13, 5.44, 20.784], [2.805, 0.189, 22.595], [5.961, 6.315, 14.347], [6.908, 1.939, 22.172], [0.642, 6.555, 15.564], [8.382, 5.44, 20.784], [6.909, 8.939, 22.173], [4.523, 3.746, 18.96], [1.761, 10.462, 18.165], [9.824, 0.248, 18.937], [8.054, 7.189, 22.596], [5.614, 3.693, 22.544], [5.658, 1.943, 20.587], [3.279, 3.823, 17.228], [1.66, 8.938, 22.174], [6.736, 8.26, 16.602], [4.341, 8.997, 16.932], [1.659, 5.439, 22.175], [4.246, 7.19, 21.074], [9.233, 7.037, 15.178], [9.958, 5.458, 17.021], [1.659, 1.939, 22.172], [0.363, 0.193, 22.546], [7.099, 7.116, 18.728], [9.496, 3.69, 21.072], [9.495, 7.192, 21.073], [0.363, 7.195, 22.548], [0.408, 1.944, 20.589], [9.815, 1.873, 16.91], [7.154, 3.761, 18.706], [8.383, 0.332, 16.983], [5.986, 5.442, 18.571], [3.132, 8.939, 20.784], [7.295, 2.163, 16.838], [8.656, 3.656, 17.069], [8.055, 0.189, 22.595], [9.715, 7.097, 18.872], [5.628, 9.327, 15.2], [7.273, 5.251, 16.615], [2.804, 7.187, 22.597], [3.131, 1.942, 20.783], [6.975, 0.099, 18.376], [8.381, 8.941, 20.784], [8.429, 7.174, 17.104], [2.805, 3.689, 22.598], [1.688, 7.073, 18.874], [9.495, 0.191, 21.071], [4.507, 0.285, 18.88], [6.014, 2.029, 18.514], [7.202, 0.018, 15.343], [4.244, 0.191, 21.072], [5.613, 0.194, 22.545], [0.41, 5.445, 20.59], [8.381, 1.941, 20.782], [5.612, 7.193, 22.548], [0.502, 8.854, 18.371], [0.41, 8.943, 20.588], [1.125, 8.075, 12.541], [6.52, 3.354, 14.16], [6.91, 5.439, 22.174], [5.66, 8.943, 20.59], [4.553, 7.168, 18.976], [9.316, 9.02, 17.132], [8.055, 3.689, 22.597], [0.667, 1.852, 18.424], [1.806, 3.829, 18.778], [7.956, 6.477, 13.988], [4.385, 0.356, 15.245], [3.146, 7.3, 17.581], [4.706, 2.192, 17.013], [3.881, 2.073, 11.86], [5.334, 8.931, 13.249], [2.166, 2.108, 16.953], [10.165, 5.598, 10.346], [1.614, 6.102, 13.938], [3.958, 4.089, 15.081], [5.691, 4.83, 15.28], [5.954, 1.701, 15.362], [0.765, 5.469, 18.558], [2.981, 4.625, 13.59], [9.815, 3.674, 18.844]]}, "structure_after_r2SCAN": {"cell_angstrom": [10.5, 10.5, 28.0], "elements": "O Si Si O O Si Si O O Si O O Si O O O O O Si O O O O O O O O O Si O O Si O O O Si Si O O O Si O O O Si O O Si O O Si Si Si O Si O O O O Si O O Si Si Si O Si Si O O O O O O Hf O Hf Hf O O O O Hf Hf O Hf O O O O O O Hf Hf O O Hf Hf O O Hf O O Hf Hf O O O O Hf Hf O O Hf O O Hf O O O O O Hf O O Hf O Hf O Hf O O O O Hf O O O Hf O O O O Hf O Li O Li O Li O O Li O O Ta Li Ta Li O", "tags": "0111010000010110100011110101010100000000111101111010001110010101110110011122112221212211122212112211221222211112112111221212121112222212112211211111111111111111", "positions_angstrom": [[0.079, 10.281, 7.754], [8.107, 3.418, 13.348], [7.172, 5.289, 10.984], [1.031, 3.686, 9.912], [1.404, 2.57, 7.551], [6.424, 2.805, 9.152], [5.028, 10.358, 7.119], [2.867, 2.865, 5.44], [10.083, 4.404, 7.774], [9.795, 4.608, 6.163], [2.537, 8.238, 8.523], [6.951, 1.42, 9.906], [1.362, 2.436, 5.929], [9.22, 8.113, 11.615], [4.897, 0.076, 11.197], [9.0, 10.304, 5.595], [7.978, 6.501, 10.18], [5.268, 10.115, 8.698], [1.043, 3.939, 8.35], [8.203, 4.44, 5.812], [8.656, 9.088, 9.209], [5.781, 5.885, 11.504], [0.403, 2.364, 11.986], [0.647, 9.171, 10.14], [4.459, 1.349, 6.815], [10.198, 10.406, 12.347], [0.972, 0.906, 5.539], [4.43, 7.972, 10.646], [0.024, 10.211, 6.117], [0.595, 5.051, 11.918], [4.045, 9.175, 6.586], [5.432, 0.773, 9.853], [6.815, 3.069, 7.595], [0.403, 8.743, 5.596], [2.076, 5.134, 7.956], [9.358, 0.05, 8.807], [3.682, 5.298, 8.178], [0.218, 3.483, 5.402], [10.279, 6.094, 5.713], [7.656, 1.917, 5.476], [4.347, 6.388, 10.947], [1.94, 5.416, 16.566], [8.049, 4.747, 12.257], [2.738, 3.408, 12.199], [0.621, 7.326, 6.336], [4.076, 5.412, 9.705], [9.001, 3.751, 14.624], [5.301, 9.025, 11.525], [6.812, 8.819, 10.986], [2.228, 7.192, 6.125], [0.096, 8.983, 11.688], [4.264, 2.882, 6.286], [7.805, 0.562, 6.34], [8.265, 0.832, 7.886], [9.726, 1.338, 11.704], [4.859, 2.265, 9.423], [6.942, 4.106, 9.931], [6.435, 10.212, 6.336], [4.238, 3.925, 7.544], [1.534, 6.459, 12.151], [4.31, 6.599, 7.424], [1.179, 6.712, 10.33], [3.308, 7.849, 7.134], [1.326, 3.603, 11.558], [1.13, 7.889, 9.22], [9.613, 1.005, 10.098], [7.058, 3.302, 6.024], [8.133, 8.147, 10.42], [3.16, 6.196, 11.982], [5.545, 3.432, 5.407], [0.199, 7.421, 7.92], [8.451, 2.07, 12.443], [1.255, 8.138, 16.273], [4.735, 5.384, 16.656], [4.261, 3.687, 20.754], [0.379, 3.69, 22.229], [5.736, 8.763, 18.125], [3.491, 0.493, 16.79], [5.676, 5.442, 20.271], [3.147, 5.437, 20.466], [2.821, 0.186, 22.277], [5.974, 6.266, 14.091], [6.925, 1.936, 21.855], [0.63, 6.58, 15.308], [8.398, 5.437, 20.466], [6.926, 8.936, 21.855], [4.532, 3.755, 18.645], [1.774, 10.488, 17.869], [9.836, 0.25, 18.614], [8.07, 7.186, 22.278], [5.63, 3.69, 22.226], [5.674, 1.94, 20.269], [3.276, 3.82, 16.948], [1.676, 8.935, 21.856], [6.715, 8.279, 16.285], [4.34, 9.067, 16.589], [1.675, 5.436, 21.857], [4.262, 7.187, 20.756], [9.223, 7.055, 14.893], [9.948, 5.477, 16.741], [1.675, 1.936, 21.854], [0.38, 0.19, 22.228], [7.093, 7.13, 18.421], [9.513, 3.687, 20.754], [9.512, 7.189, 20.755], [0.379, 7.192, 22.231], [0.425, 1.941, 20.271], [9.83, 1.877, 16.608], [7.16, 3.772, 18.416], [8.399, 0.342, 16.682], [5.978, 5.45, 18.26], [3.148, 8.936, 20.466], [7.321, 2.173, 16.556], [8.677, 3.665, 16.795], [8.071, 0.186, 22.277], [9.723, 7.119, 18.558], [5.594, 9.396, 14.914], [7.254, 5.246, 16.338], [2.82, 7.184, 22.279], [3.147, 1.939, 20.465], [6.986, 0.1, 18.066], [8.397, 8.938, 20.466], [8.415, 7.21, 16.805], [2.821, 3.686, 22.28], [1.695, 7.081, 18.585], [9.511, 0.188, 20.753], [4.513, 0.278, 18.566], [6.035, 2.03, 18.217], [7.187, 0.053, 15.039], [4.261, 0.188, 20.754], [5.629, 0.191, 22.227], [0.426, 5.442, 20.272], [8.398, 1.938, 20.465], [5.629, 7.19, 22.23], [0.511, 8.866, 18.068], [0.426, 8.94, 20.27], [1.108, 8.049, 12.513], [6.567, 3.335, 13.945], [6.926, 5.436, 21.856], [5.676, 8.94, 20.272], [4.549, 7.181, 18.637], [9.322, 9.029, 16.82], [8.071, 3.686, 22.279], [0.682, 1.857, 18.113], [1.819, 3.819, 18.479], [7.957, 6.55, 13.679], [4.328, 0.471, 14.853], [3.13, 7.252, 17.253], [4.722, 2.18, 16.727], [3.715, 2.341, 13.635], [5.229, 8.763, 13.081], [2.164, 2.12, 16.612], [10.171, 5.525, 10.322], [1.679, 6.058, 13.785], [4.0, 3.942, 14.787], [5.719, 4.806, 15.034], [6.082, 1.706, 15.101], [0.778, 5.48, 18.262], [3.074, 4.797, 13.426], [9.836, 3.675, 18.542]]}, "run_times": ["melt and quench of 2 cells with the learned potential PET-MAD, 64 runs (160 atoms): 2,686 to 5,239 s each on 4 vCPUs (AMD EPYC, Intel Xeon).", "r²SCAN relaxation, 127 runs (160 atoms): 99 to 911 s each on 16 vCPUs (AMD EPYC, Intel Xeon).", "HSE06 single point, 3 runs (160 atoms): 622 to 738 s each on 16 vCPUs (Intel Xeon)."]}